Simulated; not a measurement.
{"material": "Hf0.5Zr0.5O2 with Sr on 6.25% of the cation sites and Ta on 12.5% of the cation sites, stress-free", "wanted": "its permittivity, stiffness and piezoelectric constants", "series": ["Hf0.5Zr0.5O2 with 2 X on cation sites and 4 Ta on cation sites, in a cell of 32 formula units, stress-free: the element X changes", "Hf0.5Zr0.5O2 with n Sr on cation sites and 2n Ta on cation sites, in a cell of 32 formula units, stress-free: the number n changes", "Fluorite oxides with 2 Sr on cation sites and 4 Ta on cation sites, in a cell of 32 formula units, stress-free: the host changes"], "method": "Plane-wave PAW DFT in our DFT code, at 0 K, in a neutral periodic cell of 32 formula units, Hf13Zr13Ta4Sr2O64, with a smooth cutoff centred at 570 eV (510 in HSE06). Structures were searched with the learned potential PET-MAD, and relaxed on the forces of r²SCAN+rVV10. The cations are in one fixed quasi-random arrangement. The search for the tetragonal phase leans against forms in which Hf and Zr lose their eighth bond, so such a form can lie lower. The cell's edges are relaxed and its angles held, but for the monoclinic one. Values in r²SCAN, PBEsol, LDA and HSE06 are each relaxed again in that functional, on its own lattice. Gaps are between the last filled and the first empty level on four k-points that include Γ, after a search for lower electronic states. Optical permittivities and Born charges are by perturbation theory, on k-points that our DFT code refines. The ions' harmonic response, the stiffness and the Berry phases are by finite differences on the k-point (¼, ¼, ¼), and in HSE06 on those four points.", "definitions": "Permittivities are relative and at fixed strain, stiffnesses are at fixed field, and piezoelectric constants are the proper ones. All are those of one domain, with no part from moving walls, hopping defects or a change of phase. Axes 1, 2 and 3 are x, y and z, which lie along or near each cell's a, b and c. In the polar phase a is the long axis, and c points along the polarisation as counted from the fluorite structure. The tetragonal phase has a cell like the fluorite's, and its fourfold axis is that of its largest shift, which is usually a. d33f is along c, with the plane across it clamped. A mean is a third of the trace. The effective polar frequency is that at which one vibration with all the Born charges' strength would give the ions' part of the permittivity. The shifts are means along axis 3, for a field or a strain along it, and linearity is tested only there. Coordinations are Hoppe's effective ones.", "known_errors": ["Mean errors of r²SCAN+rVV10 against measurements at room temperature, with marks that were set beforehand: monoclinic and polar fluorites' static permittivity, 17% on 4 values (mark 25%); bulk yttria-stabilised zirconia's static permittivity, 21% on 4 values (mark 20%) and 44% on 1 change with doping, which misses; doped tetragonal and cubic films' static permittivity, 41% on 6 values (mark 25%), which misses; yttria-stabilised zirconia's optical permittivity, 9% on 1 value (mark 10%).", "For HfO2 and its alloys alone, the sizes were off by these amounts: static permittivity −31 to +145% (8 values).", "For ZrO2 and its alloys alone, the sizes were off by these amounts: static permittivity −11 to +27% (6 values); optical permittivity +9% (1 value).", "Laboratories differ by up to about half on these permittivities. Stiffnesses, piezoelectric constants, strained films and uncompensated vacancies weren't checked against measurements.", "Against denser k-meshes, in one or two doped cells, the semilocal permittivities, stiffnesses and e33 moved by 0.2% at most, and the shears' e by under 2%, but the one k-point splits tetragonal HfO2's two equal principal values by up to 6%.", "In 16 polar cells VASP, along our DFT code's patterns of shifts, differed on average by 2.9% in the ions' part of ε33, 3.7% in e33 and 0.6% in C33.", "In 3 doped hafnias, the standard deviation between two or three quasi-random arrangements was 0 to 2% in the monoclinic phase's mean static permittivity, 1 to 5% in the polar one's, 18 to 39% in the tetragonal one's and 7 to 43% in e33.", "In 5 doped zirconias, the standard deviation between two or three quasi-random arrangements was 0 to 1% in the monoclinic phase's mean static permittivity, 1 to 10% in the polar one's, 2 to 7% in the tetragonal one's and 3 to 32% in e33."], "doubts": ["Some of these results are doubtful; see the notes after them."], "phases": {"polar orthorhombic (Pca2₁)": {"mean_static_permittivity": {"r²SCAN+rVV10": 26.1, "r²SCAN": 27.5, "PBEsol": 27.6, "LDA": 25.6, "HSE06": 26.8}, "static_permittivity_11_22_33": {"r²SCAN+rVV10": [21.3, 29.5, 27.5], "r²SCAN": [21.8, 31.5, 29.2], "PBEsol": [22.7, 31.6, 28.4], "LDA": [21.4, 29.0, 26.5], "HSE06": [21.0, 30.5, 28.8]}, "mean_optical_permittivity": {"r²SCAN+rVV10": 4.92, "r²SCAN": 4.89, "PBEsol": 5.36, "LDA": 5.37, "HSE06": 4.56}, "e33_C_per_m2": {"r²SCAN+rVV10": -1.23, "r²SCAN": -1.22, "PBEsol": -1.12, "LDA": -1.22, "HSE06": -1.34}, "e31_C_per_m2": {"r²SCAN+rVV10": -1.98, "r²SCAN": -2.51, "PBEsol": -1.84, "LDA": -1.3, "HSE06": -2.8}, "e32_C_per_m2": {"r²SCAN+rVV10": -1.92, "r²SCAN": -2.01, "PBEsol": -1.8, "LDA": -1.74, "HSE06": -2.0}, "e15_C_per_m2": {"r²SCAN+rVV10": -0.16, "r²SCAN": -0.26, "PBEsol": -0.14, "LDA": -0.03, "HSE06": -0.34}, "e24_C_per_m2": {"r²SCAN+rVV10": 0.91, "r²SCAN": 0.89, "PBEsol": 0.97, "LDA": 0.99, "HSE06": 0.75}, "d33_pm_per_V": {"r²SCAN+rVV10": -0.9, "r²SCAN": -0.5, "PBEsol": -0.7, "LDA": -1.5, "HSE06": -0.8}, "d31_pm_per_V": {"r²SCAN+rVV10": -4.2, "r²SCAN": -7.1, "PBEsol": -4.0, "LDA": -1.4, "HSE06": -8.9}, "d32_pm_per_V": {"r²SCAN+rVV10": -3.4, "r²SCAN": -3.1, "PBEsol": -3.4, "LDA": -3.6, "HSE06": -2.5}, "d15_pm_per_V": {"r²SCAN+rVV10": -2.1, "r²SCAN": -3.9, "PBEsol": -2.0, "LDA": -0.4, "HSE06": -5.4}, "d24_pm_per_V": {"r²SCAN+rVV10": 11.4, "r²SCAN": 11.5, "PBEsol": 13.0, "LDA": 12.5, "HSE06": 9.4}, "d33f_pm_per_V": {"r²SCAN+rVV10": -3.17, "r²SCAN": -3.19, "PBEsol": -3.02, "LDA": -3.13, "HSE06": -3.47}, "C11_C22_C33_GPa": {"r²SCAN+rVV10": [332, 374, 385], "r²SCAN": [293, 369, 380], "PBEsol": [323, 361, 371], "LDA": [370, 382, 390], "HSE06": [273, 377, 383]}, "C23_C13_C12_GPa": {"r²SCAN+rVV10": [132, 109, 133], "r²SCAN": [128, 92, 116], "PBEsol": [129, 110, 132], "LDA": [139, 131, 156], "HSE06": [126, 79, 107]}, "C44_C55_C66_GPa": {"r²SCAN+rVV10": [82, 76, 110], "r²SCAN": [79, 67, 104], "PBEsol": [76, 71, 105], "LDA": [81, 81, 114], "HSE06": [82, 63, 104]}, "Hill_bulk_and_shear_moduli_GPa": {"r²SCAN+rVV10": [204, 99], "r²SCAN": [188, 94], "PBEsol": [199, 94], "LDA": [222, 101], "HSE06": [181, 94]}, "gap_eV": {"r²SCAN+rVV10": 4.04, "r²SCAN": 4.06, "PBEsol": 3.55, "LDA": 3.53, "HSE06": 5.23}, "lattice_constants_A": {"r²SCAN+rVV10": [5.264, 5.05, 5.104], "r²SCAN": [5.285, 5.063, 5.118], "PBEsol": [5.255, 5.046, 5.098], "LDA": [5.205, 5.008, 5.057], "HSE06": [5.278, 5.056, 5.111]}, "what_explains_them_in_r²SCAN+rVV10": {"volume_per_cation_site_A3": 33.93, "density_g_per_cm3": 8.304, "by_element": {"Ta": {"coordination": 6.4, "bond_A": 2.04, "bader_charge_e": 3.03, "mean_born_charge_e": 6.22, "shift_against_O_pm_per_MV_per_cm": 0.89, "shift_against_O_pm_per_percent_of_strain": -1.02}, "Hf": {"coordination": 6.6, "bond_A": 2.129, "bader_charge_e": 2.73, "mean_born_charge_e": 5.29, "shift_against_O_pm_per_MV_per_cm": 0.84, "shift_against_O_pm_per_percent_of_strain": -0.89}, "Zr": {"coordination": 6.6, "bond_A": 2.142, "bader_charge_e": 2.69, "mean_born_charge_e": 5.35, "shift_against_O_pm_per_MV_per_cm": 1.1, "shift_against_O_pm_per_percent_of_strain": -1.0}, "Sr": {"coordination": 6.9, "bond_A": 2.394, "bader_charge_e": 1.59, "mean_born_charge_e": 2.64, "shift_against_O_pm_per_MV_per_cm": 0.84, "shift_against_O_pm_per_percent_of_strain": -1.07}, "O": {"coordination": 3.2, "bond_A": 2.125, "bader_charge_e": -1.34, "mean_born_charge_e": -2.63}}, "largest_shear_stress_that_the_held_shape_leaves_GPa": 0.6, "anions'_mean_polar_shift_A": 0.257, "effective_polar_frequency_per_cm": 284, "ions'_part_of_the_permittivity_33": {"linear": 22.6, "between fields of ±1 MV/cm": 22.7}, "with_the_ions_clamped": {"e33_C_per_m2": 0.6, "C33_GPa": 440}, "ions'_part_of_e33_C_per_m2": {"linear": -1.83, "between strains of ±0.5%": -1.83}}}, "tetragonal (P4₂/nmc)": {"mean_static_permittivity": {"r²SCAN+rVV10": 29.5, "r²SCAN": 31.1, "PBEsol": 32.1, "LDA": 30.0, "HSE06": 31.1}, "static_permittivity's_principal_values": {"r²SCAN+rVV10": [26.0, 30.2, 32.4], "r²SCAN": [26.9, 31.6, 34.7], "PBEsol": [27.8, 32.2, 36.4], "LDA": [26.1, 29.3, 34.5], "HSE06": [25.9, 30.9, 36.6]}, "mean_optical_permittivity": {"r²SCAN+rVV10": 4.98, "r²SCAN": 4.96, "PBEsol": 5.43, "LDA": 5.43, "HSE06": 4.61}, "Hill_bulk_and_shear_moduli_GPa": {"r²SCAN+rVV10": [227, 81]}, "gap_eV": {"r²SCAN+rVV10": 3.98, "r²SCAN": 4.0, "PBEsol": 3.49, "LDA": 3.45, "HSE06": 5.16}, "lattice_constants_A": {"r²SCAN+rVV10": [5.152, 5.106, 5.122], "r²SCAN": [5.17, 5.117, 5.133], "PBEsol": [5.144, 5.099, 5.116], "LDA": [5.096, 5.059, 5.074], "HSE06": [5.166, 5.107, 5.125]}, "share_of_Hf_and_Zr_with_eight_bonds_of_those_that_vacancies_allow": {"r²SCAN+rVV10": 0.42, "r²SCAN": 0.42, "PBEsol": 0.38, "LDA": 0.42, "HSE06": 0.42}, "what_explains_them_in_r²SCAN+rVV10": {"volume_per_cation_site_A3": 33.69, "density_g_per_cm3": 8.363, "by_element": {"Ta": {"coordination": 6.1, "bond_A": 2.014, "bader_charge_e": 3.03, "mean_born_charge_e": 6.29, "shift_against_O_pm_per_MV_per_cm": 0.84}, "Hf": {"coordination": 6.6, "bond_A": 2.13, "bader_charge_e": 2.73, "mean_born_charge_e": 5.32, "shift_against_O_pm_per_MV_per_cm": 0.95}, "Zr": {"coordination": 6.9, "bond_A": 2.163, "bader_charge_e": 2.7, "mean_born_charge_e": 5.41, "shift_against_O_pm_per_MV_per_cm": 1.08}, "Sr": {"coordination": 7.9, "bond_A": 2.445, "bader_charge_e": 1.59, "mean_born_charge_e": 2.6, "shift_against_O_pm_per_MV_per_cm": 0.82}, "O": {"coordination": 3.3, "bond_A": 2.132, "bader_charge_e": -1.34, "mean_born_charge_e": -2.65}}, "largest_shear_stress_that_the_held_shape_leaves_GPa": 0.8, "anions'_mean_tetragonal_shift_along_a_b_c_A": [0.21, 0.11, 0.05], "effective_polar_frequency_per_cm": 265, "ions'_part_of_the_permittivity_33": {"linear": 25.8, "between fields of ±1 MV/cm": 25.9}}}, "monoclinic (P2₁/c)": {"mean_static_permittivity": {"r²SCAN+rVV10": 19.8, "r²SCAN": 20.5, "PBEsol": 20.8, "LDA": 19.5, "HSE06": 20.0}, "static_permittivity's_principal_values": {"r²SCAN+rVV10": [15.8, 21.1, 22.5], "r²SCAN": [16.3, 21.9, 23.3], "PBEsol": [16.6, 21.9, 23.7], "LDA": [15.6, 20.5, 22.3], "HSE06": [16.0, 21.3, 22.5]}, "mean_optical_permittivity": {"r²SCAN+rVV10": 4.78, "r²SCAN": 4.74, "PBEsol": 5.18, "LDA": 5.2, "HSE06": 4.41}, "Hill_bulk_and_shear_moduli_GPa": {"r²SCAN+rVV10": [170, 92]}, "gap_eV": {"r²SCAN+rVV10": 3.98, "r²SCAN": 3.99, "PBEsol": 3.49, "LDA": 3.46, "HSE06": 5.15}, "lattice_constants_A": {"r²SCAN+rVV10": [5.278, 5.128, 5.217], "r²SCAN": [5.319, 5.153, 5.215], "PBEsol": [5.286, 5.131, 5.206], "LDA": [5.227, 5.084, 5.172], "HSE06": [5.325, 5.159, 5.198]}, "what_explains_them_in_r²SCAN+rVV10": {"angles_deg": [90.0, 90.0, 99.0], "volume_per_cation_site_A3": 34.87, "density_g_per_cm3": 8.08, "by_element": {"Ta": {"coordination": 6.3, "bond_A": 2.035, "bader_charge_e": 3.02, "mean_born_charge_e": 6.12, "shift_against_O_pm_per_MV_per_cm": 0.57}, "Hf": {"coordination": 6.6, "bond_A": 2.127, "bader_charge_e": 2.72, "mean_born_charge_e": 5.21, "shift_against_O_pm_per_MV_per_cm": 0.57}, "Zr": {"coordination": 6.7, "bond_A": 2.14, "bader_charge_e": 2.68, "mean_born_charge_e": 5.3, "shift_against_O_pm_per_MV_per_cm": 0.62}, "Sr": {"coordination": 6.8, "bond_A": 2.378, "bader_charge_e": 1.59, "mean_born_charge_e": 2.62, "shift_against_O_pm_per_MV_per_cm": 0.54}, "O": {"coordination": 3.3, "bond_A": 2.124, "bader_charge_e": -1.34, "mean_born_charge_e": -2.6}}, "largest_shear_stress_that_the_held_shape_leaves_GPa": 0.9, "effective_polar_frequency_per_cm": 333, "ions'_part_of_the_permittivity_33": {"linear": 16.3, "between fields of ±1 MV/cm": 16.3}}}}, "changes": {"from": "Hf0.5Zr0.5O2, stress-free", "the polar phase's mean static permittivity": {"r²SCAN+rVV10": 3.2, "r²SCAN": 3.9, "PBEsol": 3.4, "LDA": 2.9, "HSE06": 4.1, "methods_agree_on_the_sign": "yes"}, "the polar phase's e33, in C/m²": {"r²SCAN+rVV10": 0.29, "r²SCAN": 0.15, "PBEsol": 0.32, "LDA": 0.39, "HSE06": 0.01, "methods_agree_on_the_sign": "too close to tell"}, "the polar phase's d33 with its plane clamped, in pm/V": {"r²SCAN+rVV10": 0.71, "r²SCAN": 0.29, "PBEsol": 0.8, "LDA": 1.03, "HSE06": -0.15, "methods_agree_on_the_sign": "no"}, "the tetragonal phase's mean static permittivity": {"r²SCAN+rVV10": -30.7, "r²SCAN": -46.2, "PBEsol": -31.3, "LDA": -16.2, "HSE06": -31.8, "methods_agree_on_the_sign": "yes"}, "the monoclinic phase's mean static permittivity": {"r²SCAN+rVV10": 1.3, "r²SCAN": 1.7, "PBEsol": 1.4, "LDA": 1.0, "HSE06": 1.9, "methods_agree_on_the_sign": "yes"}}, "r²SCAN+rVV10_structure_of_the_polar_phase": {"cell_A": [[10.528, 0.0, 0.0], [0.0, 10.101, 0.0], [0.0, 0.0, 10.209]], "fractional_positions": {"Ta": "0.9827 0.9889 0.9962; 0.4815 0.4891 0.5008; 0.5197 0.2595 0.2450; 0.2657 0.4850 0.7564", "Hf": "0.9841 0.9924 0.5015; 0.0212 0.7574 0.2509; 0.9825 0.4932 0.4994; 0.0134 0.2596 0.7503; 0.7392 0.7628 0.4966; 0.7361 0.2578 0.4999; 0.5177 0.7613 0.2613; 0.5020 0.5026 0.9983; 0.5117 0.2526 0.7457; 0.2663 0.9928 0.2482; 0.2371 0.7570 0.0049; 0.2346 0.7619 0.5017; 0.2353 0.2521 0.9971", "Zr": "0.0137 0.7543 0.7482; 0.9868 0.4914 0.0020; 0.0139 0.2616 0.2525; 0.7613 0.9868 0.7511; 0.7672 0.9944 0.2497; 0.7278 0.7567 0.0063; 0.7664 0.5003 0.2479; 0.7383 0.2564 0.9935; 0.4852 0.9880 0.9999; 0.4857 0.9912 0.5040; 0.2627 0.9936 0.7487; 0.2688 0.4941 0.2468; 0.2321 0.2591 0.4989", "Sr": "0.7554 0.4964 0.7487; 0.5039 0.7494 0.7477", "O": "0.8630 0.8527 0.8784; 0.8859 0.8576 0.6254; 0.8694 0.8583 0.3726; 0.8979 0.8656 0.1246; 0.9435 0.5984 0.8362; 0.8321 0.6037 0.5561; 0.9420 0.5902 0.3179; 0.8290 0.5962 0.0801; 0.8821 0.3413 0.8824; 0.8895 0.3474 0.6158; 0.8612 0.3615 0.3734; 0.8889 0.3553 0.1265; 0.9364 0.0824 0.8271; 0.8194 0.0910 0.5671; 0.9322 0.0948 0.3228; 0.8183 0.0826 0.0626; 0.6252 0.9044 0.8852; 0.6381 0.8929 0.6191; 0.6179 0.9021 0.3753; 0.6338 0.8896 0.1325; 0.6437 0.6318 0.8892; 0.5775 0.6384 0.5490; 0.6916 0.6687 0.3232; 0.5733 0.6448 0.1125; 0.5988 0.3670 0.8841; 0.6155 0.3863 0.6062; 0.6038 0.3950 0.3663; 0.6441 0.3863 0.1253; 0.6873 0.1610 0.8116; 0.5719 0.1534 0.5704; 0.6836 0.1677 0.3157; 0.5687 0.1543 0.0848; 0.3500 0.8681 0.8841; 0.3690 0.8672 0.6137; 0.3668 0.8640 0.3721; 0.3870 0.8521 0.1271; 0.4183 0.5571 0.8261; 0.3250 0.5902 0.5802; 0.4320 0.5925 0.3379; 0.3265 0.5900 0.0727; 0.3513 0.3369 0.8632; 0.3809 0.3640 0.6237; 0.3691 0.3570 0.3737; 0.3996 0.3543 0.1254; 0.4352 0.0872 0.8214; 0.3234 0.1043 0.5773; 0.4369 0.1056 0.3165; 0.3175 0.0922 0.0745; 0.1050 0.8865 0.8820; 0.1306 0.8963 0.6259; 0.1178 0.8943 0.3759; 0.1378 0.8964 0.1237; 0.1931 0.6523 0.8183; 0.0769 0.6571 0.5712; 0.1905 0.6622 0.3211; 0.0786 0.6546 0.0795; 0.1228 0.3993 0.8708; 0.1371 0.3949 0.6283; 0.1159 0.3956 0.3742; 0.1419 0.3826 0.1232; 0.1751 0.1548 0.8255; 0.0701 0.1570 0.5727; 0.1834 0.1579 0.3203; 0.0620 0.1449 0.0659"}}, "notes_on_the_results": {"doubts": ["In every method the tetragonal cell has distorted with the cell's own period, and only 38 to 42% of the Hf and Zr that could have eight bonds keep them. That can halve its permittivity."]}, "run_times": ["one phase's search with PET-MAD, and its r²SCAN+rVV10 relaxations in our DFT code, 6 runs (96 atoms): 193 to 1,180 s each on 8 vCPUs (AMD EPYC, Intel Xeon).", "r²SCAN+rVV10 relaxations and responses to fields and strains, for 3 phases, in our DFT code (96 atoms): 2,987 s on 16 vCPUs (AMD EPYC 9R45).", "the phases relaxed again in r²SCAN, in our DFT code, with steps from PET-MAD (96 atoms): 273 s on 8 vCPUs (AMD EPYC).", "r²SCAN relaxations and responses to fields and strains, for 3 phases, in our DFT code (96 atoms): 2,516 s on 16 vCPUs (AMD EPYC).", "the phases relaxed again in PBEsol, in our DFT code, with steps from PET-MAD (96 atoms): 163 s on 8 vCPUs (Intel Xeon).", "PBEsol relaxations and responses to fields and strains, for 3 phases, in our DFT code (96 atoms): 1,608 s on 16 vCPUs (AMD EPYC 9R45).", "the phases relaxed again in LDA, in our DFT code, with steps from PET-MAD (96 atoms): 329 s on 8 vCPUs (Intel Xeon).", "LDA relaxations and responses to fields and strains, for 3 phases, in our DFT code (96 atoms): 2,185 s on 16 vCPUs (Intel Xeon).", "HSE06 relaxations and responses to fields and strains, for 3 phases, in our DFT code (96 atoms): 519 s on one H100."]}